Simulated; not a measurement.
{"formula": "LaCuAl", "space_group": "Pnma", "property": "relaxed structure and formation energy", "method": {"name": "r²SCAN", "program": "dft", "known_error": "On alloys and other crystals with few anions or none in our tests, it missed measured formation enthalpies by 0.05 eV per atom and volumes by 1.5% on average. Its competing phases and elements may have used any of our builds. Put on one zero, their energies agreed within 0.13 meV per atom in nine of ten, but about one magnetic run in fifty ended in another state."}, "notes": ["A learned potential took the relaxation's first steps, and DFT finished it. No distortion of lower symmetry was looked for, except any that an order of spins or orbitals brings, so the crystal may be unstable against one.", "The hull is built from a list of measured and predicted phases of these elements, in the same method. Most of those were relaxed by a learned potential and then loosely by DFT, which in a few left the potential's cell as it was.", "In our tests the cohesive energies of 22 transition metals missed by 0.4 eV per atom on average, and a compound carries its elements' errors in proportion.", "The states at the Fermi level are averaged over about 0.1 eV.", "The formation energy is relative to double hcp La, fcc Cu and fcc Al."], "values": {"formation_energy_eV_per_atom": -0.386, "energy_above_hull_meV_per_atom": 1, "cohesive_energy_eV_per_atom": 4.19, "band_gap_eV": 0.0, "states_at_fermi_level_per_eV_per_atom": 0.62, "unenhanced_sommerfeld_coefficient_mJ_per_K2_per_mol_of_atoms": 1.47, "density_g_per_cm3": 6.05, "volume_Å3_per_atom": 20.98, "magnetic_order": "none", "dimensions_of_bonding": 3, "is_polar": false, "nearest_neighbours_Å": {"Cu–Al": 2.51, "La–Cu": 3.0}, "neighbours": {"La": "4 Cu (1 at 3.00, 2 at 3.05 and 1 at 3.20 Å), 6 Al at 3.18 to 3.37 Å and 2 La at 3.36 Å", "Cu": "4 Al (1 at 2.51, 1 at 2.60 and 2 at 2.68 Å) and 4 La (1 at 3.00, 2 at 3.05 and 1 at 3.20 Å)", "Al": "4 Cu (1 at 2.51, 1 at 2.60 and 2 at 2.68 Å) and 6 La at 3.18 to 3.37 Å"}, "shortest_distances_of_other_pairs_Å": {"Cu–Cu": 3.62, "Al–Al": 3.85}, "lowest_mixture_of_other_formulas": [{"formula": "LaAl", "space_group": "Cmcm", "share_of_atoms": 0.364, "formation_energy_eV_per_atom": -0.466, "structure_is_from": "the Materials Project"}, {"formula": "La2Cu5Al5", "space_group": "Pmmm", "share_of_atoms": 0.364, "formation_energy_eV_per_atom": -0.451, "structure_is_from": "Alexandria"}, {"formula": "LaCu2", "space_group": "P6/mmm", "share_of_atoms": 0.273, "formation_energy_eV_per_atom": -0.195, "structure_is_from": "the Materials Project"}], "energy_above_that_mixture_meV_per_atom": 1}, "structure": {"cell": {"a": 7.809, "b": 4.684, "c": 6.882}, "sites": [["La", "4c", 0.0293, 0.25, 0.172], ["Cu", "4c", 0.3401, 0.25, 0.9153], ["Al", "4c", 0.1729, 0.25, 0.604]], "relaxed_in": "r²SCAN", "before_relaxation": {"source": "a calculated one from the Alexandria database", "space_group": "Pnma", "cell": {"a": 7.764, "b": 4.678, "c": 7.039}, "sites": [["La", "4c", 0.0284, 0.25, 0.1796], ["Cu", "4c", 0.3341, 0.25, 0.9169], ["Al", "4c", 0.175, 0.25, 0.601]]}}, "notes_on_the_results": {"notes": ["Another structure of this formula, one built by analogy with a form of PrCuAl, in space group P-62m, is level with the crystal, and its volume is about 2% larger.", "The relaxed crystal is itself among the listed phases, one built by analogy with a form of LaAuAl.", "No lower state came from starting with parallel or opposed spins."]}, "run_times": {"relaxation_and_ground_state": ["The learned potential PET-MAD, first guess at the structure, which DFT may not use (12 atoms): 14 s on 4 vCPUs (AMD EPYC).", "r²SCAN single point, 8 runs (12 atoms): from 16 s (160 k-points, light settings) to 51 s (144 k-points, spin-polarised, light settings) on 4 vCPUs (Intel Xeon), summing to 4.5 min.", "r²SCAN single point, 4 runs: from 11 s (12 atoms, 144 k-points, spin-polarised, light settings) to 52 s (24 atoms, 80 k-points, spin-polarised, light settings) on 16 vCPUs (Intel Xeon), summing to 2.1 min.", "r²SCAN relaxation (12 atoms, 160 k-points, 7 steps): 20 s on 16 vCPUs (Intel Xeon).", "r²SCAN single point with band energies (12 atoms, 200 k-points, bands at 176 k-points): 13 s on 16 vCPUs (Intel Xeon).", "Together these used 61 vCPU-minutes."]}}